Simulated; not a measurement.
{"formula": "Y5Sn2Bi2", "space_group": "Cmce", "property": "plasma frequency and Fermi velocity", "method": {"name": "r²SCAN+rVV10", "program": "The DFT code and BoltzTraP2 26.3.1", "known_error": "In our tests on 28 metals, its plasma frequencies missed the measured ones by 13% in the median and were mostly too high, most of all in the magnets Fe and FeSn, at 1.7 and 2.6 times the measured."}, "notes": ["BoltzTraP2 interpolated the bands from 558 irreducible k-points. The sums over the Fermi surface are at 300 K, without spin–orbit coupling. The plasma frequency is Drude's, unscreened. All electrons are taken to have one mean free path λ, which isn't calculated. Correlations that make electrons heavier are left out.", "These are the figures of the magnetic order that is given, and can change much with that order."], "caution": "The crystal's structure or ground state is in some doubt; see the notes after the results.", "values": {"plasma_frequency_eV": 1.55, "rms_fermi_velocity_1e5_m_per_s": 2.11, "resistivity_times_mean_free_path_1e-16_ohm_m2": 49.0, "lowest_plasma_frequency_eV": 1.06, "highest_plasma_frequency_eV": 1.78, "resistivity_times_mean_free_path_along_best_axis_1e-16_ohm_m2": 38.4, "resistivity_times_mean_free_path_along_worst_axis_1e-16_ohm_m2": 81.9, "spin_polarisation_of_current_percent": 24}, "structure": {"cell": {"a": 15.496, "b": 8.191, "c": 8.211}, "sites": [["Y", "4a", 0, 0, 0], ["Y", "16g", 0.132, 0.1642, 0.3366], ["Sn", "8f", 0, 0.1378, 0.6371], ["Bi", "8d", 0.2039, 0, 0]], "relaxed_in": "r²SCAN+rVV10", "starting_structure": "a calculated one from the Open Quantum Materials Database"}, "ground_state": {"method": "r²SCAN+rVV10", "program": "dft", "energy_above_hull_meV_per_atom": 7, "magnetic_order": "ferromagnetic", "kind_of_order_is_decided_in_this_method": false}, "notes_on_the_results": {"notes": ["The plasma frequency is 1.78 eV along b, 1.71 along c and 1.06 along a, with a root mean square of 1.55.", "The resistivity times λ is 38.4 × 10⁻¹⁶ Ω m² along b, 43.5 along c and 81.9 along a, with a harmonic mean of 49.0.", "The mean plasma frequency is 1.22 eV for the majority spin and 0.95 eV for the minority spin, which add in squares. In these sums the two spins have 0.50 and 0.10 states per eV and atom, with root-mean-square velocities of 1.82 and 3.15 × 10⁵ m/s. With one relaxation time, the current's spin polarisation is 24%, in favour of the majority spin.", "The remaining notes are on the crystal's structure and ground state.", "The magnetic order is undecided, since the lowest states are too close to rank with confidence. DFT often gives a metal weak moments that the real one lacks, so this one's may not be real."]}, "run_times": {"this_property": ["r²SCAN+rVV10 single point with band energies, 7 runs (18 atoms, 200 k-points, spin-polarised): from 41 s (bands at 36 k-points) to 2.6 min (bands at 558 k-points) on 16 vCPUs (AMD EPYC), summing to 13 min.", "BoltzTraP2, band interpolation and Boltzmann transport, 4 runs (18 atoms, 16 bands): from 3 s (36 irreducible k-points) to 6 s (558 irreducible k-points) on 4 vCPUs (Intel Xeon), summing to 15 s.", "Together these used 3.4 vCPU-hours."]}}